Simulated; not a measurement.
{"formula": "Mg4FeO5", "space_group": "P-1", "property": "lattice thermal conductivity", "of": {"temperature_K": 300}, "method": {"name": "harmonic phonons by finite displacements in r²SCAN+U", "program": "Our DFT code for the forces and phonopy 4.13 for the interpolation, with our own scripts for the force constants and sums", "known_error": "In our tests of r²SCAN, 11 of 136 crystals with a measured structure had an imaginary mode, and in 7 crystals whose lowest mode was at 20i to 73i cm⁻¹, VASP's lay within 9 cm⁻¹ of it."}, "notes": ["Wavevectors q are in the reciprocal axes of the conventional cell.", "The remaining notes are on the crystal's structure and ground state.", "The crystal's structure is within 0.1 Å of space group Immm.", "In our tests on oxides, the gap in r²SCAN with a U missed measured ones by 0.5 eV on average, and was about as often too wide as too narrow.", "r²SCAN+U can choose the wrong magnetic order, or give one to a crystal that really has none.", "With a U, an order of the d orbitals can distort a crystal far more than it really does."], "caution": "Some of these results are doubtful; see the notes after them.", "values": {"conductivity_W_per_m_K": null}, "structure": {"cell": {"a": 2.99, "b": 4.23, "c": 7.914, "alpha": 105.17, "beta": 100.26, "gamma": 90.26}, "sites": [["Mg", "2i", 0.2042, 0.2018, 0.4023], ["Mg", "2i", 0.3981, 0.3965, 0.7982], ["Fe", "1a", 0, 0, 0], ["O", "1c", 0, 0.5, 0], ["O", "2i", 0.2015, 0.7006, 0.3992], ["O", "2i", 0.3845, 0.8921, 0.7909]], "relaxed_in": "r²SCAN+U (U = 2.5 eV on Fe)", "starting_structure": "a calculated one from the Materials Project"}, "ground_state": {"method": "r²SCAN+U", "program": "our DFT code", "energy_above_hull_meV_per_atom": 11, "magnetic_order": "antiferromagnetic"}, "notes_on_the_results": {"notes": ["Those differ slightly, which adds to the error of any difference between the runs, and can by itself fail a check.", "No conductivity was calculated, since the Boltzmann equation needs every phonon to be real.", "There are imaginary modes at 6 of the 12 wavevectors that were calculated. The lowest calculated mode is 1419i cm⁻¹ at q = (1/2, 1/2, 1/2). It has 87% of its kinetic energy on O and 13% on Mg. O moves furthest. So the crystal, as calculated, would distort at 0 K. But the noise in the force constants is put at 21.89 eV/Å², far above the usual. With a Hubbard U that can mean that the slightest shifts rearrange the electrons, so that the forces aren't proportional to them. The size of that frequency then means little.", "With a Hubbard U, so large an imaginary mode, beside unusually noisy force constants, probably means that the electrons' calculated state is itself unstable, or nearly so, to an order of charges or orbitals that its cell or symmetry leaves out. It then doesn't show that the real crystal distorts. So none of its frequencies counts as a value.", "Its d or f orbitals are ordered, and how its modes split depends on which of their states the search found.", "The remaining notes are on the crystal's structure and ground state.", "The crystal's relaxation began in space group Immm with 10 atoms in the primitive cell, and didn't keep that symmetry.", "The lowest calculated mixture of competing phases rests on the fitted energy of Fe, with which that metal's compounds are usually off by 0.1 eV for each of its atoms, and seldom by over 0.3. Alloys and other metal-rich compounds of Fe are left out in r²SCAN+U, and one of them might lower the mixture."]}, "run_times": {"this_property": ["Our DFT code, r²SCAN+U single point, 209 runs (spin-polarised): from 16 s (20 atoms, 96 k-points) to 11 min (40 atoms, 48 k-points) on 16 vCPUs (Intel Xeon), summing to 8.6 h.", "Our DFT code, r²SCAN+U single point, 3 runs (40 atoms, 48 k-points, spin-polarised): 21 to 29 min each on 16 vCPUs (Intel Xeon), summing to 71 min.", "Our DFT code, PBEsol+U single point, 4 runs (20 atoms, spin-polarised): from 11 s (36 k-points, light settings) to 19 s (60 k-points) on 4 vCPUs (Intel Xeon), summing to 62 s.", "Our DFT code, PBEsol+U search for the lowest filling of the orbitals, 2 runs (20 atoms, 20 k-points, spin-polarised, light settings): 9 to 12 s each on 4 vCPUs (Intel Xeon).", "Our DFT code, PBEsol+U relaxation, 2 runs (20 atoms, spin-polarised): 20 s (60 k-points, 6 steps) and 34 s (260 k-points, 2 steps) on 16 vCPUs (Intel Xeon).", "Our DFT code, PBEsol+U single point with band energies, 2 runs (20 atoms, 260 k-points, spin-polarised): 30 s (bands at 29 k-points) and 34 s (bands at 193 k-points) on 16 vCPUs (Intel Xeon).", "Our DFT code, PBEsol+U DFPT permittivity and Born charges with their ground state (20 atoms, 84 k-points, further k-points of its own for the field's response, spin-polarised): 2.3 min on 16 vCPUs (Intel Xeon).", "phonopy, phonon spectrum and thermal properties from given force constants (10 atoms): 4 s on 4 vCPUs (AMD EPYC).", "phonopy, phonon density of states from given force constants (10 atoms): 3 s on 4 vCPUs (AMD EPYC).", "Together these used 158 vCPU-hours."]}}